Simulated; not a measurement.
{"formula": "Ni4TiGeO8", "space_group": "F-43m", "property": "surface energy and band edges", "of": {"face": "(1 0 0)", "terminations": ["half a plane of Ni2O4, with Ge at 1.03 Å beneath it as cut", "half a plane of Ni2O4, with Ti at 1.05 Å beneath it as cut"]}, "method": {"name": "r²SCAN+U (U = 2.4 eV on Ni and 1.4 eV on Ti) on a slab, with HSE06 for the band edges that are marked so", "program": "dft", "known_error": "Magnets with a gap are untested, and on ten faces of other crystals ionisation energies were on average 0.8 eV too low in r²SCAN and 0.4 eV off in HSE06, and up to 1.7 and 1.1 too low. No slab in those tests had a U."}, "notes": ["The slab was started in the crystal's magnetic order, and no other was tried at the face.", "The band edges are the crystal's own, and leave out the face's states in the gap, which either side may hold.", "The moments are sizes, for each element's outermost atoms, however deep those lie. Each is within a sphere whose radius is about 0.4 of its atom's shortest bond, so a change in that bond at the face changes the value by that alone.", "The cut leaves half of one plane on each side, and a face that ends in a whole plane can have very different values.", "The cut breaks 29.0 Ni–O (2.05 to 2.08 Å) bonds per nm², for the two new faces together.", "The slab's two sides differ, so its energy and stress are their means, and any pair of numbers is in the order of the terminations.", "With a U, the d or f electrons at a face may have several states, and no other was sought.", "The slab is bare and stoichiometric. A learned potential (PET-OMat) chose its cut and starting positions, from which r²SCAN+U relaxed it, with its middle held. A reconstruction may have been missed.", "The remaining notes are on the crystal's structure and ground state.", "In our tests on oxides of divalent Mn or Ni, the gap in r²SCAN with a U was mostly too narrow, by up to 1.8 eV.", "r²SCAN+U can choose the wrong magnetic order, or give one to a crystal that really has none."], "structure": {"cell": {"a": 8.298}, "sites": [["Ni", "16e", 0.6256, 0.6256, 0.6256], ["Ti", "4a", 0, 0, 0], ["Ge", "4c", 0.25, 0.25, 0.25], ["O", "16e", 0.3744, 0.3744, 0.3744], ["O", "16e", 0.8723, 0.8723, 0.8723]], "relaxed_in": "r²SCAN+U (U = 2.4 eV on Ni and 1.4 eV on Ti)", "starting_structure": "a calculated one from the Materials Project", "slab": {"atoms": 84, "thickness_A": 24.9, "surface_cell": {"a": 5.87, "b": 5.87, "gamma": 90.0}}}, "values": {"mean_surface_energy_J_per_m2": 1.6, "ionisation_energy_eV": [7.41, 7.44], "electron_affinity_eV": [4.28, 4.31], "ionisation_energy_hse06_eV": [8.11, 8.13], "electron_affinity_hse06_eV": [3.93, 3.95], "filled_surface_states_above_valence_top_eV": 0.54, "empty_surface_states_below_conduction_bottom_eV": 0.22, "mean_tensile_surface_stress_averaged_over_directions_N_per_m": -0.5, "outer_atoms_move_out_from_slab_middle_A": [{"O": 0.04, "Ni": -0.14}, {"Ni": -0.17, "O": 0.15}], "moment_within_spheres_of_topmost_atoms_μB": [{"Ni": 1.54}, {"Ni": 1.53}], "their_moment_within_spheres_in_the_crystal_μB": [{"Ni": 1.69}, {"Ni": 1.69}]}, "ground_state": {"method": "r²SCAN+U", "program": "dft", "energy_above_hull_meV_per_atom": 2, "magnetic_order": "antiferromagnetic"}, "run_times": {"this_property": ["The learned potential PET-OMat, first guess at the structure, which DFT may not use (28 atoms): 9 s on 4 vCPUs (AMD EPYC).", "The learned potential PET-OMat, screening and relaxations of candidate slabs, 5 runs: from 10 s (at most 96 atoms) to 7.5 min (at most 191 atoms, 4 faces) on 16 vCPUs, summing to 17 min.", "r²SCAN+U single point, 21 runs (spin-polarised): from 30 s (56 atoms, 9 k-points, cell with vacuum) to 9.8 min (196 atoms, 4 k-points, cell with vacuum) on 16 vCPUs (AMD EPYC), summing to 81 min.", "r²SCAN+U single point (28 atoms, 48 k-points, spin-polarised): 95 s on 4 vCPUs (AMD EPYC).", "r²SCAN+U single point, 3 runs (spin-polarised, cell with vacuum): from 18 min (140 atoms, 60 k-points) to 34 min (196 atoms, 30 k-points) on 32 vCPUs (AMD EPYC), summing to 72 min.", "r²SCAN+U single point, 3 runs (28 atoms, spin-polarised): from 29 s (48 k-points) to 2.2 min (40 k-points) on 4 vCPUs, summing to 4.0 min.", "r²SCAN+U single point, 2 runs (56 atoms, spin-polarised, cell with vacuum): 38 s (25 k-points) and 99 s (16 k-points) on 16 vCPUs (AMD EPYC).", "r²SCAN+U relaxation in a fixed cell, 2 runs (56 atoms, 9 k-points, spin-polarised, cell with vacuum): 61 s (5 steps) and 94 s (6 steps) on 16 vCPUs (AMD EPYC).", "r²SCAN+U relaxation in a fixed cell, 6 runs (spin-polarised, cell with vacuum): from 2.0 min (84 atoms, 9 k-points, 5 steps) to 14 min (196 atoms, 4 k-points, 7 steps) on 16 vCPUs (AMD EPYC), summing to 40 min.", "r²SCAN+U single point with band energies, 4 runs (spin-polarised, cell with vacuum): from 3.6 min (84 atoms, 25 k-points, bands at 28 k-points) to 13 min (196 atoms, 4 k-points, bands at 14 k-points) on 16 vCPUs (AMD EPYC), summing to 34 min.", "r²SCAN+U single point with band energies (28 atoms, 32 k-points, bands at 1 k-point, spin-polarised): 25 s on 4 vCPUs (AMD EPYC).", "HSE06 single point with band energies (28 atoms, 32 k-points, bands at 2 k-points, spin-polarised): 1.8 min on 16 vCPUs (AMD EPYC).", "HSE06 single point, 4 runs (spin-polarised, cell with vacuum): from 3.9 min (56 atoms, 9 k-points) to 21 min (140 atoms, 4 k-points) on 16 vCPUs (AMD EPYC), summing to 40 min.", "Together these used 97 vCPU-hours.", "These runs were for 6 cuts of its faces together."]}}